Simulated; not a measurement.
{"subject": "Segregation of Mo in place of Si to the coincidence interface of tetragonal MoSi2(110) with bcc Ta(110)", "series": ["Guests in place of Si at the coincidence interface of tetragonal MoSi2(110) with bcc Ta(110), in which the guest changes", "Mo in place of Si at the interfaces of MoSi2 (C11b), in which the other material or the faces that meet changes"], "method": "Plane-wave PAW r²SCAN, at a cutoff of 450 eV, with no spin–orbit coupling, zero-point energy or entropy. The periodic cell has 164 sites and one guest for every 1.06 nm² of the interface, 9.1 Å from its images. Its size is fixed, and its second interface, whose atoms are held, is 13.6 Å away across the MoSi2. The learned potential PET-MAD proposed forms at the interface from 39 starts. r²SCAN relaxed 6 of those forms, mostly the likeliest to be lowest. The perfect crystal, in a cell of 81 sites, was searched likewise. A guest beside a vacancy wasn't tried, and a large one may lie lower there. Nor was it tried on the sites of the Ta or inside that, where it may lie lower. Relaxations ran to 0.015 eV/Å, looser than the program's default, on 4 k-points with a Gaussian smearing of 0.25 eV. Each energy is a single point on 22 k-points, at a smearing of 0.15 eV, with a search for lower electronic states, extrapolated to no smearing. In those the program solves a few k-points and interpolates to the rest, which isn't its default, and the search's trials take a coarser mesh. The other cells' meshes are about as dense. The other methods are such single points on r²SCAN's lowest structures, scaled to their own volume of MoSi2: PBEsol (300 eV, lengths × 0.9978) and RPBE (300 eV, lengths × 1.0101). Neighbours are an element's atoms up to 1.25 times as far as its nearest. A segregation energy is a form's energy less that of the guest's lowest form in the perfect crystal, so a negative one means that the interface binds it. The perfect crystal's lowest form was also relaxed in r²SCAN in a cell of 432 sites. That changes its lowest energy by -0.07 eV in r²SCAN, -0.08 eV in PBEsol and -0.06 eV in RPBE, and the segregation energies count from there. Whether the guest would dissolve or precipitate isn't tested.", "known_errors": "In our tests on 6 cases at interfaces, twice the area moved the lowest segregation energy by 0.04 eV on average (8% of the mean size, and at most 0.11 eV), and the change in the work of separation by 0.07 eV on average (8% of the mean size, and at most 0.18 eV). Harder searches on other potentials found a form over 0.05 eV lower, in the bulk or at the interface, in none of 20 random cases, and on the faces in 4 of 20. None of those tests had a compound wire or SiO2. In MoSi2 and WSi2 a defect's energy can converge slowly with the cell's size. So a weak binding's sign may differ at a lower coverage. ", "lab_check": "Too few measurements could be compared to pass or fail our segregation energies at interfaces. Against the only one, a loosely measured enthalpy at Al's interface with Al₂O₃, r²SCAN bound the guest too weakly, by 57% of the measured size.", "clean_interface": {"method": "r²SCAN", "surface_cells_of_wire_and_partner": [3, 7], "angle_between_their_shortest_lattice_vectors_deg": 24.7, "wire_strain_percent": 0, "partner_principal_strains_percent": [1.4, -3.1], "wire_thickness_A": 13.6, "partner_thickness_A": 9.4, "wire_atoms_in_a_full_layer": 18, "wire_atoms_added_at_the_interface": 0, "wires_outer_layers": [{"atoms": 18, "spacing_from_the_partners_first_layer_A": 2.33}], "pairs_across_the_interface": {"Mo-Ta": {"shortest_A": 2.72, "within_3.89_A": {"pairs_per_nm2": 18.8, "mean_A": 3.07}}, "Si-Ta": {"shortest_A": 2.63, "within_3.37_A": {"pairs_per_nm2": 26.4, "mean_A": 2.77}}}, "work_of_separation_J_m2": 4.39, "work_of_parting_one_layer_within_the_wire_J_m2": 3.89, "found_by": "learned potentials' searches over translations and the number of the wire's formula units, with the lowest forms relaxed in r²SCAN. The orientation and termination were chosen, and the interface was kept sharp."}, "in_the_perfect_crystal": [{"form": "in place of Si", "r²SCAN": {"site_without_the_guest": {"neighbours": "9 Si at a mean 2.88 Å and 5 Mo at a mean 2.60 Å", "Voronoi_volume_A3": 13.4}, "guest_to_neighbours_A": {"Mo": [2.56, 2.67, 2.67, 2.67, 2.67], "Si": [2.65, 2.65, 2.65, 2.65, 2.67, 3.18, 3.18, 3.19, 3.19]}, "guest_Voronoi_volume_A3": 13.9, "largest_move_of_the_host_A": 0.06, "guest_Bader_charge_e": 0.44, "guest_Hirshfeld_moment_muB": 0.85}, "PBEsol": {"guest_Hirshfeld_moment_muB": 0.55}, "RPBE": {"guest_Hirshfeld_moment_muB": 0.68}}], "at_the_interface": [{"form": "in place of Si, 1.1 Å from the plane (the roomiest site)", "such_places_per_nm2": 3.77, "r²SCAN": {"site_without_the_guest": {"neighbours": "4 Si at a mean 2.62 Å, 4 Mo at a mean 2.61 Å and 2 Ta at a mean 2.73 Å", "Voronoi_volume_A3": 14.0}, "guest_off_that_site_A": 0.36, "guest_to_neighbours_A": {"Mo": [2.57, 2.66, 2.82, 2.97], "Si": [2.58, 2.64, 2.67, 2.87], "Ta": [2.61, 2.72, 3.1]}, "guest_Voronoi_volume_A3": 14.9, "largest_move_of_the_host_A": 0.32, "guest_Bader_charge_e": 0.08, "guest_Hirshfeld_moment_muB": 0.0, "segregation_energy_eV": -1.98}, "PBEsol": {"guest_Hirshfeld_moment_muB": 0.0}, "RPBE": {"guest_Hirshfeld_moment_muB": 0.0}}, {"form": "in place of Si, 1.1 Å from the plane", "such_places_per_nm2": 3.77, "r²SCAN": {"site_without_the_guest": {"neighbours": "4 Si at a mean 2.63 Å, 4 Mo at a mean 2.63 Å and 3 Ta at a mean 2.85 Å", "Voronoi_volume_A3": 14.0}, "guest_to_neighbours_A": {"Si": [2.56, 2.64, 2.68, 2.83], "Mo": [2.56, 2.69, 2.77, 2.93], "Ta": [2.62, 2.89, 2.93]}, "guest_Voronoi_volume_A3": 14.8, "largest_move_of_the_host_A": 0.23, "guest_Bader_charge_e": 0.08, "guest_Hirshfeld_moment_muB": 0.0, "segregation_energy_eV": -1.81}}, {"form": "in place of Si, 1.2 Å from the plane", "such_places_per_nm2": 3.77, "r²SCAN": {"site_without_the_guest": {"neighbours": "4 Si at a mean 2.61 Å, 4 Mo at a mean 2.61 Å and 2 Ta at a mean 2.69 Å", "Voronoi_volume_A3": 13.7}, "guest_to_neighbours_A": {"Si": [2.56, 2.59, 2.72, 2.83], "Ta": [2.59, 2.67], "Mo": [2.61, 2.63, 2.7, 2.86]}, "guest_Voronoi_volume_A3": 14.6, "largest_move_of_the_host_A": 0.17, "guest_Bader_charge_e": 0.05, "guest_Hirshfeld_moment_muB": 0.0, "segregation_energy_eV": -1.8}}, {"form": "in place of Si, 3.4 Å from the plane", "such_places_per_nm2": 3.77, "r²SCAN": {"site_without_the_guest": {"neighbours": "5 Mo at a mean 2.60 Å and 8 Si at a mean 2.82 Å", "Voronoi_volume_A3": 13.3}, "guest_to_neighbours_A": {"Mo": [2.46, 2.58, 2.58, 2.72, 2.79], "Si": [2.6, 2.64, 2.67, 2.7, 2.77, 2.96, 3.19]}, "guest_Voronoi_volume_A3": 13.8, "largest_move_of_the_host_A": 0.15, "guest_Bader_charge_e": 0.39, "guest_Hirshfeld_moment_muB": 0.0, "segregation_energy_eV": -0.73}}, {"form": "in place of Si, 3.4 Å from the plane", "such_places_per_nm2": 3.77, "r²SCAN": {"site_without_the_guest": {"neighbours": "5 Mo at a mean 2.60 Å and 9 Si at a mean 2.89 Å", "Voronoi_volume_A3": 13.4}, "guest_off_that_site_A": 0.46, "guest_to_neighbours_A": {"Mo": [2.52, 2.54, 2.72, 2.75, 3.07], "Si": [2.53, 2.59, 2.68, 2.79, 2.82, 2.93, 3.0]}, "guest_Voronoi_volume_A3": 14.3, "largest_move_of_the_host_A": 0.36, "guest_Bader_charge_e": 0.36, "guest_Hirshfeld_moment_muB": 0.0, "segregation_energy_eV": -0.67}}, {"form": "in place of Si, 3.4 Å from the plane (the tightest site)", "such_places_per_nm2": 3.77, "r²SCAN": {"site_without_the_guest": {"neighbours": "5 Mo at a mean 2.60 Å and 8 Si at a mean 2.83 Å", "Voronoi_volume_A3": 13.3}, "guest_to_neighbours_A": {"Mo": [2.46, 2.56, 2.6, 2.72, 2.79], "Si": [2.61, 2.63, 2.66, 2.73, 2.78, 2.94, 3.25]}, "guest_Voronoi_volume_A3": 13.9, "largest_move_of_the_host_A": 0.17, "guest_Bader_charge_e": 0.38, "guest_Hirshfeld_moment_muB": 0.0, "segregation_energy_eV": -0.65}}], "lowest_form": {"segregation_energy_eV": {"r²SCAN": -1.98, "PBEsol": -2.07, "RPBE": -1.91}, "agreement": "The methods agree on the sign. In r²SCAN, PBEsol and RPBE the interface binds the guest. They span 0.16 eV, or 8% of the largest."}, "cohesion": {"method": "The cell is parted between its two materials by 13 Å of vacuum, with a dipole correction, and relaxed. The change in the work of separation is the guest's energy on the faces less that in its lowest form at the interface (Rice and Wang's measure), so a positive one strengthens it and a negative one embrittles it. This is ideal brittle parting, with no plasticity, and it matters only as far as the guest gathers there. r²SCAN relaxed 2 of the potential's forms on the faces. The two materials stay joined at the cell's second interface.", "lab_check": "This sort missed its lab check, of the sign of a guest's effect on adhesion. With the guest in the lowest form that counted on either face, r²SCAN (in some cases r²SCAN+rVV10) had the right sign in 12 of 13 cases where it lowers a measured adhesion, and in 6 of 11 where it raises one (3 of 11 before we found values on oxides' faces unsound, and stopped counting them). With the guest kept on the wire's face those were 9 of 13 and 9 of 11. Most of the measurements are loose, and a bare face can be far more reactive than a real one.", "with_the_guest_on_the_face_of_the_wire": {"form": "in place of Si, in the outermost plane of the face of MoSi2", "r²SCAN": {"site_without_the_guest": {"neighbours": "4 Si at a mean 2.61 Å and 4 Mo at a mean 2.61 Å"}, "guest_to_neighbours_A": {"Si": [2.57, 2.65, 2.65, 2.7], "Mo": [2.61, 2.62, 2.63, 2.68]}, "largest_move_of_the_host_A": 0.16, "guest_Bader_charge_e": 0.38, "guest_Hirshfeld_moment_muB": 0.0, "change_in_work_function_eV": 0.21, "segregation_energy_eV": -2.95}, "PBEsol": {"guest_Hirshfeld_moment_muB": 0.0}, "RPBE": {"guest_Hirshfeld_moment_muB": 0.0}, "change_in_work_of_separation_eV_per_guest": {"r²SCAN": -0.97, "PBEsol": -0.83, "RPBE": -0.92}, "at_this_coverage": {"r²SCAN": {"J_m2": -0.15, "percent_of_the_clean_work": -3.3}}, "agreement": "The methods agree on the sign. In r²SCAN, PBEsol and RPBE it lowers the work of separation of the interface. They span 0.14 eV, or 14% of the largest."}, "with_the_guest_on_the_face_of_the_other_material": {"form": "1.7 Å beyond the outermost plane of the face of Ta, with one Si site left empty on the other face", "r²SCAN": {"site_without_the_guest": {"neighbours": "4 Si at a mean 2.61 Å and 4 Mo at a mean 2.61 Å"}, "guest_to_neighbours_A": {"Ta": [2.48, 2.49, 2.75, 2.75]}, "largest_move_of_the_host_A": 0.13, "guest_Bader_charge_e": -0.53, "guest_Hirshfeld_moment_muB": 0.0, "change_in_work_function_eV": -0.37, "segregation_energy_eV": -1.24}, "PBEsol": {"guest_Hirshfeld_moment_muB": 0.0}, "RPBE": {"guest_Hirshfeld_moment_muB": 0.0}, "change_in_work_of_separation_eV_per_guest": {"r²SCAN": 0.74, "PBEsol": 1.28, "RPBE": 0.69}, "at_this_coverage": {"r²SCAN": {"J_m2": 0.11, "percent_of_the_clean_work": 2.5}}, "agreement": "The methods agree on the sign. In r²SCAN, PBEsol and RPBE it raises the work of this parting, which isn't the easiest. They span 0.59 eV, or 46% of the largest."}, "notes_on_the_results": {"doubts": ["The clean MoSi2 parts more easily within itself, so this isn't where the joint would break, and its own atoms may also gain by staying on the other face."]}}, "structure": {"about": "The lowest form at the interface, relaxed in r²SCAN, in Å, from the guest outwards. The interface is normal to z.", "cell": [[-4.539, 7.837, 0.0], [-9.013, -7.837, 0.0], [0.0, 0.0, 23.066]], "atoms": "Mo 0.00 0.00 0.00; Mo -2.27 1.13 -0.42; Si 0.05 2.57 -0.20; Ta 0.31 -1.41 2.18; Si 2.26 -1.34 -0.30; Mo 2.33 1.21 -0.45; Si -2.16 -1.52 -0.37; Ta 0.75 1.41 2.20; Mo 0.07 -2.79 -0.39; Si 1.18 0.48 -2.57; Mo -1.07 -0.83 -2.64; Ta -2.29 -0.26 2.07; Si -1.06 1.78 -2.59; Si 1.19 -2.10 -2.59; Ta -1.82 2.43 2.02; Ta 3.19 0.19 1.96; Mo 1.18 3.12 -2.62; Si -3.33 0.46 -2.63; Ta 2.85 -2.64 2.00; Ta -2.56 -2.97 1.98; Si -2.26 3.77 -0.30; Mo 3.46 -0.82 -2.62; Si -4.40 -0.33 -0.30; Si -1.04 -3.45 -2.60; Si 2.31 3.81 -0.36; Ta -0.82 0.56 4.45; Si 4.57 -0.11 -0.36; Ta 0.05 -4.17 1.99; Si 3.46 1.78 -2.65; Si -3.30 -2.15 -2.64; Si -2.13 -4.23 -0.29; Ta 0.98 4.23 1.99; Ta 1.78 -0.54 4.45; Si 0.06 -0.18 -4.87; Ta 3.51 3.11 1.93; Ta -1.19 -2.24 4.40; Mo 0.01 5.09 -0.41; Si 4.64 2.36 -0.35; Si -1.08 4.41 -2.61; Mo -4.39 -2.84 -0.44; Ta -4.84 0.96 1.94; Ta 2.11 2.28 4.40; Si 0.05 -5.42 -0.38; Si 0.08 2.44 -4.87; Mo -2.19 1.14 -4.89; Mo 2.33 1.13 -4.88; Si -2.16 -1.47 -4.88; Mo 1.21 -4.74 -2.61; Ta -0.51 3.37 4.40; Si 2.34 -1.47 -4.87; Mo 0.09 -2.79 -4.88; Ta 1.44 -3.36 4.39; Ta -3.43 1.70 4.36; Ta -5.21 -1.84 1.95; Ta -3.75 -1.09 4.38; Ta 5.76 -0.79 1.93; Si 3.45 4.40 -2.63; Mo -5.57 -0.85 -2.63; Si 5.72 0.48 -2.64; Mo -3.29 -4.77 -2.63; Ta 4.35 -1.66 4.36; Si 1.18 5.69 -2.62; Ta 4.65 1.14 4.37; Si -2.21 3.74 -4.87; Si 2.31 3.74 -4.87; Si -4.45 -0.18 -4.88; Si 4.58 -0.18 -4.88; Si -1.04 -6.07 -2.64; Si 2.35 6.27 -0.34; Si -2.18 -4.10 -4.88; Ta -2.93 -5.76 1.95; Ta -1.47 -5.02 4.38; Ta 0.29 -1.38 6.71; Ta 0.61 1.42 6.71; Mo 0.06 5.05 -4.88; Ta -2.33 -0.26 6.70; Ta -4.07 -3.88 4.34; Mo -2.14 -6.77 -0.45; Ta 2.38 5.09 4.39; Si 4.60 2.45 -4.88; Mo -4.43 -2.79 -4.89; Si 1.22 0.49 -7.14; Mo -1.04 -0.83 -7.15; Si 0.11 -5.39 -4.88; Ta -1.98 2.54 6.69; Si -1.06 1.78 -7.14; Ta 3.20 0.29 6.74; Si 1.21 -2.14 -7.14; Ta -6.33 0.05 4.34; Ta 2.88 -2.52 6.68; Ta -2.64 -3.05 6.68; Mo 1.20 3.09 -7.13; Si -3.29 0.49 -7.14; Ta -0.05 -4.18 6.68; Mo 3.47 -0.83 -7.13; Si -1.02 -3.43 -7.14; Ta 0.93 4.22 6.73; Si 3.45 1.78 -7.13; Si -3.30 -2.14 -7.14; Ta 3.51 3.11 6.70; Ta -4.90 0.88 6.67; Si 2.33 6.36 -4.88; Si -1.05 4.40 -7.14; Mo -2.16 -6.71 -4.89; Mo 1.23 -4.74 -7.15; Ta -5.22 -1.92 6.71; Ta 5.77 -0.81 6.69; Ta -0.86 0.54 9.01; Si 3.47 4.40 -7.14; Mo -5.56 -0.83 -7.14; Si 5.74 0.49 -7.14; Mo -3.29 -4.74 -7.14; Si 1.18 5.70 -7.14; Ta 1.69 -0.65 9.09; Ta -1.20 -2.19 9.01; Ta -2.95 -5.85 6.72; Si 0.08 -0.15 -9.42; Si -1.03 -6.06 -7.14; Ta 2.05 2.17 9.10; Ta -0.58 3.27 9.09; Si 0.08 2.46 -9.40; Ta 1.41 -3.37 9.01; Mo -2.17 1.13 -9.42; Mo 2.33 1.15 -9.39; Si -2.15 -1.50 -9.42; Si 2.35 -1.46 -9.40; Ta -3.47 1.73 9.01; Mo 0.10 -2.78 -9.42; Ta -3.75 -1.00 9.09; Ta 4.32 -1.75 9.10; Ta 4.61 1.14 9.12; Si 2.34 3.74 -9.38; Si -2.19 3.77 -9.42; Si -4.42 -0.19 -9.40; Ta -1.48 -4.92 9.09; Si 4.61 -0.17 -9.38; Si -2.15 -4.11 -9.40; Mo 0.06 5.07 -9.39; Ta -4.11 -3.82 9.10; Ta 2.34 5.05 9.12; Si 4.60 2.44 -9.38; Mo -4.41 -2.80 -9.39; Si 0.12 -5.41 -9.42; Ta -6.38 0.10 9.10; Si 1.17 0.63 11.33; Mo -1.03 -0.82 11.44; Si 2.33 6.36 -9.39; Si -1.05 1.83 11.39; Si 1.22 -2.09 11.39; Mo -2.14 -6.72 -9.39; Si -3.28 0.44 11.39; Si -1.01 -3.48 11.39; Mo 1.19 3.16 11.49; Si -3.23 -2.28 11.33; Mo 3.46 -0.76 11.49; Si 3.45 1.86 11.41; Si -1.10 4.55 11.33; Mo 1.24 -4.74 11.44; Si 3.50 4.33 11.41; Mo -5.52 -0.88 11.49; Si 5.77 0.41 11.41; Si 1.18 5.78 11.41; Mo -3.25 -4.80 11.49; Si -0.96 -6.19 11.33"}, "run_times": ["relaxations with the learned potential PET-MAD, which propose the guest's sites, 3 runs (81 to 164 atoms): 51 to 178 s each on 16 vCPUs (AMD EPYC).", "r²SCAN relaxation, 16 runs (81 to 164 atoms): 65 to 1,129 s each on 8 vCPUs (AMD EPYC, Intel Xeon).", "r²SCAN single point, with a search for lower electronic states, in the DFT code, 3 runs (81 atoms): 231 to 405 s each on 8 vCPUs (AMD EPYC).", "r²SCAN single point, with a search for lower electronic states, in the DFT code (81 atoms): 239 s on 16 vCPUs (Intel Xeon).", "PBEsol stresses of the perfect crystal, for its lattice, in the DFT code (3 atoms): 20 s on 16 vCPUs (AMD EPYC).", "PBEsol single point, with a search for lower electronic states, in the DFT code, 4 runs (81 atoms): 78 to 201 s each on 8 vCPUs (AMD EPYC, Intel Xeon).", "RPBE stresses of the perfect crystal, for its lattice, in the DFT code (3 atoms): 19 s on 16 vCPUs (AMD EPYC).", "RPBE single point, with a search for lower electronic states, in the DFT code, 4 runs (81 atoms): 99 to 150 s each on 8 vCPUs (AMD EPYC, Intel Xeon).", "r²SCAN single point, with a search for lower electronic states, in the DFT code, 10 runs (164 atoms): 48 to 122 s each on one H200.", "PBEsol single point, with a search for lower electronic states, in the DFT code, 5 runs (164 atoms): 21 to 33 s each on one H200.", "RPBE single point, with a search for lower electronic states, in the DFT code, 5 runs (164 atoms): 21 to 51 s each on one H200.", "r²SCAN single point, with a search for lower electronic states, in the DFT code, 3 runs (81 to 432 atoms): 16 to 69 s each on one H100.", "rev-vdW-DF2 stresses of the perfect crystal, for its lattice, in the DFT code (3 atoms): 36 s on 16 vCPUs (Intel Xeon).", "rev-vdW-DF2 single point, with a search for lower electronic states, in the DFT code, 2 runs (81 atoms): 112 to 136 s each on 8 vCPUs (AMD EPYC).", "r²SCAN relaxation (432 atoms): 32 s on one H100.", "PBEsol single point, with a search for lower electronic states, in the DFT code, 2 runs (432 atoms): 35 s each on one H100.", "RPBE single point, with a search for lower electronic states, in the DFT code, 2 runs (432 atoms): 29 to 32 s each on one H100.", "rev-vdW-DF2 single point, with a search for lower electronic states, in the DFT code, 2 runs (432 atoms): 34 to 38 s each on one H100."]}